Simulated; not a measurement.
{"step": "HCHO* → HCO* + H*", "face": "Mo(111)", "about": "Part of a network of reactions for the thermal atomic layer deposition of Mo on itself. The slab was cut from the crystal at rev-vdW-DF2's lattice (a = 3.149 Å), and is 9.7 Å thick, with its lowest 50% of atoms held. In rev-vdW-DF2 its surface energy is 8% above that of the lowest face that was tried, (110). In rev-vdW-DF2's tests of this slab with Cl, CO and an adatom, a finer k-mesh than the energies' moved an energy of adsorption by up to 0.03 eV (1.5%), a wider cell (where the site was the same) by 0.010 eV (0.6%), and more held layers by 0.06 eV (3.7%), where the percentages are of those energies' mean size.", "method": "Plane-wave PAW DFT in our DFT code. rev-vdW-DF2 made the structures and vibrations, from starts that learned potentials proposed, and r²SCAN+rVV10, optB88-vdW and RPBE are single points on those structures. optB88-vdW is close kin to rev-vdW-DF2, so their agreement shows little, and RPBE has no dispersion, so it binds large fragments too weakly. A star marks what is adsorbed. Each fragment is alone in its cell on a clean face, where a film that grows is crowded and rough. Energies are electronic, with no zero-point energy unless they say so. The slab is Mo84, with its lowest 42 atoms held, in a cell of 1.20 nm² by 25 Å, with a dipole correction. Its k-mesh is 2×2 shifted for structures and 3×3 shifted for energies, which are extrapolated from a Gaussian smearing of 0.2 eV. Each energy had a search for lower electronic states. rev-vdW-DF2's also tested for a magnet, and the other methods have spin only where it found one. Wavenumbers are with the slab held still, so by the reduced mass the stretch of a bond to one of its atoms is too low, by up to about half where that atom is much the lighter. Reactants and products are each at their lowest found, and apart, from runs that aren't among those timed here. Free molecules and solids were relaxed in rev-vdW-DF2 too, in cells and meshes of their own, and each method has one cutoff for them and the slab. Atoms count as bonded within 1.22 times the sum of their covalent radii plus 0.1 Å, and hollows of different stacking aren't told apart.", "search": "The learned potential PET-MAD began 18 scans and 40 guesses with the bonds half made, and refined the lowest, which it also tried at 24 other places. Another learned potential climbed from 32 copies of the lowest tops. DFT tried 3 of the lowest paths, and a lower one may exist. Moves between sites and conformers are taken to be faster than the step. One calculator jumped between all these structures, which is the likely cause of any warning on its trajectory's energy.", "known_errors": ["Against 15 barriers of small molecules on Ru, Rh, Ir and NiAl, derived from measurements (three are those of functionals that match molecular beams, one of them RPBE), the mean absolute error was 0.41 eV (46% of the mean size) in rev-vdW-DF2, 0.50 (55%) in r²SCAN+rVV10, 0.35 (39%) in optB88-vdW and 0.16 (18%) in RPBE. On average rev-vdW-DF2 put the 7 from the gas 0.56 eV (77%) too low, the 5 splittings on the surface 0.29 eV (31%) too low and the 3 recombinations 0.28 eV (22%) too high. In rev-vdW-DF2, 29 differences between them of over 0.2 eV (0.87 on average) were 58% off, and 86% had the right sign. So rev-vdW-DF2 missed our pass mark (0.2 eV and 25%, with differences under 50% off and 85% right in sign). RPBE met it. Trends between faces are barely tested. No measured case had a halogen, a precursor or a large ligand, or was on Mo or a silicide.", "A random 162 steps were searched again on PET-MAD alone, about three times as hard and from another seed. In rev-vdW-DF2 its top was over 0.1 eV lower (about 14% of a typical barrier) in 24, and that much higher in 11. Only 10 of the lower ones were converged saddles that lead to the products, and those were at most 0.5 eV lower.", "As a test of the program alone, VASP made r²SCAN+rVV10 single points on the same structures for 1099 steps of smaller fragments without spin. Its barriers differed from our DFT code's by a mean 0.004 eV (0.6% of their mean size), and by at most 0.03."], "outcome": "The top is a saddle that was converged on DFT's forces, with a negative curvature along its mode. DFT relaxations from its two sides gave the structures before and after it. Those could stop at 0.05 eV/Å, so either may be a shelf and no true minimum.", "top_above_the_reactants_eV": {"rev-vdW-DF2": 0.55, "r²SCAN+rVV10": 0.57, "optB88-vdW": 0.61, "RPBE": 0.57, "range": "0.06 eV, 10% of their mean size (0.06 eV without RPBE)"}, "top_above_the_free_molecule_eV": {"rev-vdW-DF2": -1.65, "r²SCAN+rVV10": -1.89, "optB88-vdW": -1.59, "RPBE": -0.92, "range": "0.97 eV, 64% of their mean size (0.30 eV without RPBE)", "signs": "agree"}, "reaction_energy_eV": {"rev-vdW-DF2": 0.05, "r²SCAN+rVV10": 0.0, "optB88-vdW": 0.11, "RPBE": 0.05, "range": "0.11 eV, of values near zero (0.11 eV without RPBE)", "signs": "too near zero to tell"}, "rates": {"about": "By transition-state theory, at kT/h over the highest in free energy of the top and the two sides, with no tunnelling, diffusion or count of equivalent paths. Where two fragments meet, a constant is per site, and is to be multiplied by both coverages. The adsorbate's atoms vibrate harmonically on a rigid slab, with imaginary modes and those under 50 cm⁻¹ raised to that, which understates the entropy of what is loosely bound.", "°C": [200, 300, 400], "forward": {"rev-vdW-DF2_zero_point_change_to_the_top_eV": -0.16, "rev-vdW-DF2_prefactor_over_the_top_at_300_°C_per_s": "1.1e+13", "log10_rate_constant_per_s": {"rev-vdW-DF2": [8.8, 9.6, 10.2], "r²SCAN+rVV10": [8.6, 9.5, 10.1], "optB88-vdW": [8.3, 9.2, 9.8], "RPBE": [8.6, 9.5, 10.1], "range": [0.5, 0.4, 0.4], "range_without_RPBE": [0.5, 0.4, 0.4]}}, "backward": {"rev-vdW-DF2_zero_point_change_to_the_top_eV": 0.01, "rev-vdW-DF2_prefactor_over_the_top_at_300_°C_per_s": "6.5e+12", "log10_rate_constant_per_s": {"rev-vdW-DF2": [7.3, 8.3, 9.0], "r²SCAN+rVV10": [6.6, 7.7, 8.5], "optB88-vdW": [7.4, 8.4, 9.0], "RPBE": [7.0, 8.1, 8.8], "range": [0.8, 0.7, 0.5], "range_without_RPBE": [0.8, 0.7, 0.5]}}, "from_the_gas": {"about": "Of an ideal gas that is trapped at every collision, and then either leaves or takes this step, on 15 sites a nm².", "collisions_per_site_and_s_at_10_Pa": [15000.0, 13000.0, 12000.0], "log10_chance_per_collision": {"rev-vdW-DF2": [0.0, 0.0, 0.0], "r²SCAN+rVV10": [0.0, 0.0, 0.0], "optB88-vdW": [0.0, 0.0, 0.0], "RPBE": [0.0, 0.0, 0.0], "range": [0.0, 0.0, 0.0], "range_without_RPBE": [0.0, 0.0, 0.0]}}}, "in_rev-vdW-DF2": {"apart": {"HCHO*": "C to 2 Mo; O to 2 Mo", "HCO*": "C to 3 Mo; H to 1 Mo; O to 1 Mo", "H*": "H to 2 Mo"}, "along_the_path": {"before": {"eV_against_the_top_on_the_structures_mesh": -0.57, "parting_C1–H2_Å": 1.11, "bonded": "C to 2 Mo; O to 2 Mo"}, "top": {"eV_against_the_top_on_the_structures_mesh": 0.0, "parting_C1–H2_Å": 1.63, "bonded": "C to 2 Mo; H to 1 Mo; O to 2 Mo"}, "after": {"eV_against_the_top_on_the_structures_mesh": -0.54, "parting_C1–H2_Å": 2.98, "bonded": "C to 2 Mo; H to 2 Mo; O to 2 Mo"}}, "at_the_top": {"bonds_to_the_slab_Å": {"C1–Mo(s)": [2.1, 2.44], "H2–Mo(s)": [1.85], "O4–Mo(s)": [2.07, 2.54]}, "own_bonds_Å": {"C1–H3": 1.12, "C1–O4": 1.32}, "bader_charge_e": -1.03, "bader_charges_e": {"C1": 0.26, "H2": -0.2, "H3": 0.04, "O4": -1.13}, "work_function_eV": {"clean": 4.27, "with_it": 4.22}, "d_band_centre_of_the_bonded_atoms_when_clean_eV": -0.13, "largest_move_of_a_slab_atom_Å": 0.13, "wavenumbers_cm-1": "911i 103 219 323 327 431 601 826 1136 1226 1486 2789", "structure_Å": "C1 0.00 0.00 1.48; H2 1.57 0.29 1.12; H3 -0.17 0.49 2.46; O4 -0.22 -1.30 1.53; Mo(s) -1.11 -0.38 -0.66; Mo(s) 0.58 1.46 0.09; Mo(s) -0.17 -2.78 0.07"}}, "notes": ["No barrier was sought between the gas and its adsorbed state."], "run_times": ["a search for a fragment's poses with the learned potential PET-MAD (88 atoms): 159 s on 16 vCPUs (Intel Xeon).", "a search for a step's saddles with the learned potential PET-MAD (88 atoms): 556 s on 16 vCPUs (Intel Xeon).", "rev-vdW-DF2 search for a saddle and its ends in our DFT code, with the learned potential PET-MAD choosing the steps (88 atoms): 1,779 s on 16 vCPUs (AMD EPYC).", "rev-vdW-DF2 relaxation of a slab in our DFT code (84 atoms): 71 s on 16 vCPUs (Intel Xeon).", "rev-vdW-DF2 single point on a slab in our DFT code, with a search for lower electronic states, 3 runs (84 to 88 atoms): 55 to 929 s each on 16 vCPUs (AMD EPYC, Intel Xeon).", "r²SCAN+rVV10 single point on a slab in our DFT code, with a search for lower electronic states, 2 runs (84 to 88 atoms): 183 to 213 s each on 16 vCPUs (AMD EPYC).", "optB88-vdW single point on a slab in our DFT code, with a search for lower electronic states, 2 runs (84 to 88 atoms): 81 to 149 s each on 16 vCPUs (Intel Xeon).", "RPBE single point on a slab in our DFT code, with a search for lower electronic states, 2 runs (84 to 88 atoms): 82 to 168 s each on 16 vCPUs (AMD EPYC, Intel Xeon).", "searches for saddles and their ends with a learned potential, and not DFT (88 atoms): 39 s on one shared H100.", "rev-vdW-DF2 force constants of an adsorbate by finite differences in our DFT code (88 atoms): 817 s on 16 vCPUs (AMD EPYC)."]}